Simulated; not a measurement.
{"formula": "AgAuS", "space_group": "P2_1/m", "property": "phonon spectrum", "method": {"name": "harmonic phonons by finite displacements in r²SCAN+rVV10", "program": "Our DFT code for the forces and phonopy 4.13 for the interpolation, with our own scripts for the force constants and sums", "known_error": "In our tests of r²SCAN, 11 of 136 crystals with a measured structure had an imaginary mode, and in 7 crystals whose lowest mode was at 20i to 73i cm⁻¹, VASP's lay within 9 cm⁻¹ of it."}, "notes": ["The force constants are from frozen waves at 8 distinct wavevectors, on a superlattice that is at least 8 Å across.", "The LO–TO splitting is from Born charges and ε∞ found by perturbation theory in our DFT code with r²SCAN.", "The optical frequencies at Γ are without the shift of the longitudinal modes.", "The zone's boundary is listed only where a wave doubles the cell.", "The dispersion's lines are in the reciprocal axes of the conventional cell, and run from Γ up to the wave that doubles the primitive cell. A point with * is interpolated, which is least sure for the lowest branches, and can make a real mode imaginary. At ζ = 0 the longitudinal modes have their shift for that direction. On a superlattice under 10 Å across, a low mode with * can be off by half or more, as one was in our test of HfVGe.", "A negative frequency is an imaginary one.", "Wavevectors q are in the reciprocal axes of the conventional cell.", "The values leave out spin–orbit coupling.", "The remaining notes are on the crystal's structure and ground state.", "r²SCAN+rVV10 puts Cu's and Ag's filled d levels too high, so such a compound's gap is typically 0.6 to 1.1 eV too narrow, and can close.", "With spin–orbit coupling a gap in r²SCAN+rVV10 is usually too narrow, so it needn't be nearer the real one than the gap without."], "caution": "Some of these results are doubtful; see the notes after them.", "values": {"has_imaginary_modes": true, "most_imaginary_frequency_cm-1": -10, "most_imaginary_at": "Γ", "highest_frequency_cm-1": 337, "optical_frequencies_at_gamma_cm-1": [-10, 31, 38, 54, 76, 95, 97, 136, 140, 191, 268, 300, 302, 313, 322], "highest_longitudinal_frequency_at_gamma_cm-1": 323, "frequencies_at_zone_boundary_cm-1": {"q = (0, 0, 1/2)": [12, 14, 29, 42, 56, 60, 77, 84, 85, 97, 107, 124, 230, 250, 293, 314, 315, 328], "q = (1/2, 0, 0)": [16, 20, 24, 35, 39, 48, 64, 86, 94, 100, 138, 139, 223, 267, 282, 314, 321, 337], "q = (0, 1/2, 0)": [22, 22, 30, 30, 51, 51, 75, 75, 83, 83, 126, 126, 239, 239, 304, 304, 323, 323], "q = (1/2, 0, 1/2)": [25, 29, 30, 54, 58, 60, 77, 77, 85, 85, 98, 127, 249, 265, 284, 308, 318, 330], "q = (1/2, 1/2, 0)": [30, 30, 39, 39, 55, 55, 63, 63, 79, 79, 126, 126, 252, 252, 297, 297, 328, 328], "q = (0, 1/2, 1/2)": [31, 31, 45, 45, 50, 50, 68, 68, 72, 72, 123, 123, 237, 237, 298, 298, 324, 324], "q = (1/2, 1/2, 1/2)": [40, 40, 56, 56, 60, 60, 67, 67, 75, 75, 126, 126, 252, 252, 297, 297, 329, 329]}, "dispersion_cm-1": {"(ζ, 0, 0)": {"ζ = 0": [-10, 0, 0, 0, 31, 48, 54, 76, 95, 98, 136, 142, 191, 270, 300, 302, 320, 322], "ζ = 1/8*": [5, 7, 11, 23, 31, 49, 53, 78, 95, 98, 136, 140, 198, 271, 291, 310, 318, 326], "ζ = 1/4*": [12, 16, 20, 33, 34, 50, 55, 81, 96, 97, 137, 138, 210, 276, 280, 315, 316, 331], "ζ = 3/8*": [15, 19, 24, 35, 37, 48, 62, 85, 94, 99, 138, 138, 220, 271, 280, 314, 320, 335], "ζ = 1/2": [16, 20, 24, 35, 39, 48, 64, 86, 94, 100, 138, 139, 223, 267, 282, 314, 321, 337]}, "(0, ζ, 0)": {"ζ = 0": [0, 0, 0, 17, 31, 38, 54, 76, 95, 97, 136, 140, 191, 268, 300, 312, 313, 322], "ζ = 1/8*": [5, 14, 19, 23, 31, 40, 52, 76, 95, 96, 133, 139, 197, 266, 300, 311, 314, 323], "ζ = 1/4*": [10, 24, 26, 31, 42, 46, 48, 75, 92, 93, 127, 135, 209, 261, 301, 309, 317, 324], "ζ = 3/8*": [16, 27, 28, 32, 48, 51, 61, 77, 86, 89, 124, 130, 224, 251, 302, 306, 321, 325], "ζ = 1/2": [22, 22, 30, 30, 51, 51, 75, 75, 83, 83, 126, 126, 239, 239, 304, 304, 323, 323]}, "(0, 0, ζ)": {"ζ = 0": [-10, 0, 0, 0, 31, 41, 54, 78, 95, 97, 136, 142, 191, 270, 300, 302, 320, 322], "ζ = 1/8*": [-7, 6, 17, 24, 34, 40, 54, 79, 93, 96, 134, 138, 197, 269, 297, 306, 319, 324], "ζ = 1/4*": [7, 11, 32, 35, 42, 48, 56, 83, 90, 94, 128, 130, 209, 263, 295, 310, 317, 326], "ζ = 3/8*": [11, 14, 31, 40, 51, 59, 66, 86, 89, 90, 116, 126, 222, 256, 293, 313, 316, 328], "ζ = 1/2": [12, 14, 29, 42, 56, 60, 77, 84, 85, 97, 107, 124, 230, 250, 293, 314, 315, 328]}}, "density_of_states": {"bin_width_cm-1": 20, "percent_of_modes": [2, 16, 17, 10, 10, 2, 9, 0, 0, 0, 1, 3, 4, 3, 6, 7, 9], "percent_imaginary": "<0.1"}, "mean_frequency_cm-1": null, "zero_point_energy_meV_per_atom": null, "vibrational_entropy_J_per_K_mol_atoms": null, "isochoric_heat_capacity_J_per_K_mol_atoms": null}, "structure": {"cell": {"a": 4.086, "b": 5.931, "c": 5.744, "beta": 70.55}, "sites": [["Ag", "2a", 0, 0, 0], ["Au", "2c", 0, 0, 0.5], ["S", "2e", 0.3313, 0.25, 0.1965]], "relaxed_in": "r²SCAN+rVV10", "starting_structure": "a calculated one, made by putting other elements into a structure from the Materials Project or the Crystallography Open Database and relaxing it with the learned potential PET-OMat"}, "ground_state": {"method": "r²SCAN+rVV10", "program": "our DFT code", "energy_above_hull_meV_per_atom": 69, "magnetic_order": "none"}, "notes_on_the_results": {"notes": ["There are imaginary modes at 1 of the 8 wavevectors that were calculated. The lowest calculated mode is 10i cm⁻¹ at Γ. It has 77% of its kinetic energy on Ag and 22% on Au. Ag moves furthest. So the crystal would probably distort at 0 K, unless zero-point motion prevents it. Heat can make such a structure stable, which harmonic phonons can't show.", "The sums over the modes don't count as values, since they need every mode to be real. With every imaginary mode taken as a real one of the same size, the sums over the zone give a mean frequency of 141 cm⁻¹, a zero-point energy of 26.2 meV per atom, and at 298 K an entropy of 44.3 and a heat capacity of 23.5 J/(K·mol of atoms). The lowest gap in the spectrum runs from 143 to 191 cm⁻¹.", "The remaining notes are on the crystal's structure and ground state.", "The crystal's relaxation moved far from the starting structure.", "The crystal's strongest bonds, judged by their lengths, formed layers before its relaxation, and now form a three-dimensional network.", "The crystal lies 69 meV per atom above another structure of this formula, one from our own calculations in space group Cc."]}, "run_times": {"this_property": ["Our DFT code, r²SCAN+rVV10 single point (6 atoms, 384 k-points): 20 s on 4 vCPUs (AMD EPYC).", "Our DFT code, r²SCAN+rVV10 single point, 54 runs: from 6 s (6 atoms, 384 k-points) to 32 s (12 atoms, 192 k-points) on 16 vCPUs, summing to 16 min.", "Our DFT code, r²SCAN DFPT permittivity and Born charges with their ground state (6 atoms, 280 k-points, further k-points of its own for the field's response): 52 s on 16 vCPUs (AMD EPYC).", "phonopy, phonon spectrum and thermal properties from given force constants (6 atoms): 2 s on 4 vCPUs (AMD EPYC).", "phonopy, phonon density of states from given force constants (6 atoms): 2 s on 4 vCPUs (AMD EPYC).", "phonopy, phonon dispersion from given force constants (6 atoms): 1 s on 4 vCPUs (AMD EPYC).", "Together these used 4.5 vCPU-hours."]}}